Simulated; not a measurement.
{"property": "binding energies and charge levels of a defect pair", "host": "4H-SiC", "formula": "SiC", "space_group": "P6_3mc", "defect": "Cl on a site of C next to Si on a site of C", "symbol": "Cl_C–Si_C", "method": "The defects' values and the gaps are calculated by DFT, and not measured. The main ones are the hybrid HSE06's, with r²SCAN's beside them where those were obtained. The program is the DFT code, a plane-wave PAW code, at 420 eV, with one mean-value k-point in each supercell. In every functional the cell is held at r²SCAN's lattice, and the host's sites and the distances between them are r²SCAN's. At each charge r²SCAN relaxed many starts in the small cell (sites, bonds made or broken, spins and random moves), and the best of those in the main cell. HSE06 then relaxed the best few at the charges that might be stable, with further starts where a carrier might settle on one atom. In the main cell the lowest states' energies add r²SCAN's change from that k-point to a 2×2×2 mesh. Charged cells have Kumagai and Oba's correction (Phys. Rev. B 89, 195205), by our own code, with the static permittivity. Band edges are the perfect crystal's in the same functional, a hybrid's from a coarse mesh plus r²SCAN's change to a fine one, and they aren't shifted to the measured gap. As a check of the size, r²SCAN's lowest structures were relaxed again in the large cell. There is no spin–orbit coupling, dispersion term or vibrational energy. Each run's spin is collinear and fixed. Open shells with no net spin were tried only on dangling bonds in a covalent crystal, or where some moments had turned over by themselves. Holes on separate anions were mostly tried only with parallel spins, so their net spin is undecided.", "known_error": "Against 60 measured levels of pairs, most of them in Si and none a deep one in an oxide, this method's HSE06 missed by 0.09 eV on average and by at most 0.42, so close levels or spins may be in the wrong order, and 14 of the 60 came out metastable or at or beyond a band's edge. Against 18 measured binding energies HSE06 missed by 0.21 eV on average and by at most 0.74, nearly always binding too strongly. Other functionals' values weren't checked against measurements. Levels in wide-gap oxides and nitrides are probably less sure, since they move with the share of exact exchange. The large cell moved about 95% of r²SCAN's levels and bindings by 0.09 eV or less, though it tends to move a layered host's further. Searching 61 defects again, with three times the random moves, found a lower state in HSE06 for 5 of them, by 0.2 to 0.5 eV, and at 7 of 183 stable charges.", "definitions": "The two parts are nearest neighbours of their kinds of site, and an interstitial lies beside its partner or on an atom beside it. A binding energy is the separate parts' energy less the pair's, so it's positive where they attract. At a fixed charge the parts share it in the cheapest way that their counted states allow, which may leave a hole (h⁺) or an electron (e⁻) to the crystal. At a given Fermi level each has its own stable charge, and electrons come and go at that level. A neutral defect is the lowest of its neutral state and its charged ones with their carriers given to the crystal, at the band's edge or self-trapped. Each charge has the lowest sites, shape and spin that were found for it, so a level may join states on unlike sites. Levels are thermodynamic. Stable charges, structures and unlabelled values are HSE06's. A level at or just beyond an edge is of a localised state, and may lie inside the real gap, above all where HSE06's is too narrow. Another functional's values are for the same charges, from its own valence band, and may lie outside its own gap. They're left out where no such state was obtained in it, or its lowest isn't counted. A state isn't counted if a carrier has over 30% of its weight spread on the far half of the atoms, so shallow, hydrogen-like levels are missing, and such a donor or acceptor shows as charged across the gap. Nor is one in which the host breaks down at an extreme charge, by joining its anions with more holes than the parts bring or by further atoms leaving their sites, though most that have a milder charge's shape do count, as do most pairs with v_O at +2. Such states weren't searched in full. A state's energy is its cell's less the perfect cell's, with its electrons exchanged at the valence band's top and no reservoir for its atoms. Its nearest atoms are in Å from its middle. An atom's moment is the spin in its share of the cell, which can be a neighbour's dangling bond's. A small v is a vacancy.", "notes_with_values_in_HSE06_unless_they_name_another_method": ["Some of these results are doubtful; see the notes after them."], "band_gap_eV": {"HSE06": 3.14, "r2SCAN": 2.6}, "binding_energies": {"at_fixed_charge": [{"reaction": "Cl_C(+3) + Si_C(0) → Cl_C–Si_C(+3)", "binding_eV": {"HSE06": 0.04, "r2SCAN": 0.05, "r2SCAN_in_the_large_cell": 0.09}}, {"reaction": "Cl_C(+2) + Si_C(0) → Cl_C–Si_C(+2)", "binding_eV": {"HSE06": 0.02, "r2SCAN": 0.02, "r2SCAN_in_the_large_cell": 0.04}}, {"reaction": "Cl_C(+1) + Si_C(0) → Cl_C–Si_C(+1)", "binding_eV": {"HSE06": 0.0, "r2SCAN": -0.03, "r2SCAN_in_the_large_cell": 0.05}}, {"reaction": "Cl_C(0) + Si_C(0) → Cl_C–Si_C(0)", "binding_eV": {"HSE06": -0.07, "r2SCAN": -0.07, "r2SCAN_in_the_large_cell": -0.05}}, {"reaction": "Cl_C(-1) + Si_C(0) → Cl_C–Si_C(-1)", "binding_eV": {"HSE06": -0.06, "r2SCAN": -0.05, "r2SCAN_in_the_large_cell": 0.01}}], "by_fermi_level_in_HSE06": [{"fermi_level": "the valence band's top", "reaction": "Cl_C(+3) + Si_C(+1) + e⁻ → Cl_C–Si_C(+3)", "binding_eV": {"HSE06": -0.26}}, {"fermi_level": "mid-gap", "reaction": "Cl_C(+3) + Si_C(0) → Cl_C–Si_C(+3)", "binding_eV": {"HSE06": 0.04}}, {"fermi_level": "the conduction band's bottom", "reaction": "Cl_C(-1) + Si_C(0) → Cl_C–Si_C(-1)", "binding_eV": {"HSE06": -0.06}}], "between_neutral_defects_in_HSE06": {"binding_eV": {"HSE06": -0.07}, "with_their_carriers_in_the_crystal": []}}, "stable_charges_in_HSE06": [3, 2, 1, 0, -1], "charge_transition_levels": [{"transition": "(+3/+2)", "above_valence_band_eV": {"HSE06": 1.85, "r2SCAN": 1.35, "r2SCAN_in_the_large_cell": 1.38}, "below_conduction_band_in_HSE06_eV": 1.29}, {"transition": "(+2/+1)", "above_valence_band_eV": {"HSE06": 2.2, "r2SCAN": 1.81, "r2SCAN_in_the_large_cell": 1.76}, "below_conduction_band_in_HSE06_eV": 0.94}, {"transition": "(+1/0)", "above_valence_band_eV": {"HSE06": 2.59, "r2SCAN": 2.08, "r2SCAN_in_the_large_cell": 2.12}, "below_conduction_band_in_HSE06_eV": 0.55}, {"transition": "(0/-1)", "above_valence_band_eV": {"HSE06": 2.8, "r2SCAN": 2.38, "r2SCAN_in_the_large_cell": 2.34}, "below_conduction_band_in_HSE06_eV": 0.34}], "parts_alone": {"Cl_C": {"stable_charges_in_HSE06": [3, 2, 1, 0, -1], "charge_transition_levels": [{"transition": "(+3/+2)", "above_valence_band_eV": {"HSE06": 1.83, "r2SCAN": 1.32, "r2SCAN_in_the_large_cell": 1.33}, "below_conduction_band_in_HSE06_eV": 1.31}, {"transition": "(+2/+1)", "above_valence_band_eV": {"HSE06": 2.19, "r2SCAN": 1.77, "r2SCAN_in_the_large_cell": 1.77}, "below_conduction_band_in_HSE06_eV": 0.95}, {"transition": "(+1/0)", "above_valence_band_eV": {"HSE06": 2.52, "r2SCAN": 2.04, "r2SCAN_in_the_large_cell": 2.02}, "below_conduction_band_in_HSE06_eV": 0.62}, {"transition": "(0/-1)", "above_valence_band_eV": {"HSE06": 2.81, "r2SCAN": 2.4, "r2SCAN_in_the_large_cell": 2.4}, "below_conduction_band_in_HSE06_eV": 0.33}]}, "Si_C": {"stable_charges_in_HSE06": [1, 0], "charge_transition_levels": [{"transition": "(+1/0)", "above_valence_band_eV": {"HSE06": 0.3, "r2SCAN": 0.05, "r2SCAN_in_the_large_cell": 0.07}, "below_conduction_band_in_HSE06_eV": 2.84}]}}, "states": [{"method": "HSE06, with r²SCAN's change to the finer mesh in its energy", "charge": 4, "stable_for_fermi_levels_eV": null, "net_spin_μB": 1, "structure": "One Si lies on a 4-fold site of C, with 4 Si at 2.15 to 2.24 Å. One Cl lies on a 4-fold site of C, with 4 Si at 2.28 to 2.31 Å. Those two atoms are 3.11 Å apart. Its largest moments, in μB, are 0.25 on Si and 0.10 on Si.", "energy_eV": {"HSE06": -1209.2}, "of_which_Kumagai_Oba_correction_eV": 3.018}, {"method": "HSE06, with r²SCAN's change to the finer mesh in its energy", "charge": 3, "stable_for_fermi_levels_eV": [0.0, 1.85], "net_spin_μB": 0, "structure": "One Si lies on a 4-fold site of C, with 4 Si at 2.12 to 2.18 Å. One Cl lies on a 4-fold site of C, with 4 Si at 2.24 to 2.38 Å. Those two atoms are 3.16 Å apart.", "energy_eV": {"HSE06": -1210.028}, "of_which_Kumagai_Oba_correction_eV": 1.803, "nearest_atoms": ["Si -1.58 0.03 -0.01", "Cl 1.58 -0.03 0.01", "Si -0.15 -1.24 0.92", "Si -1.55 2.01 0.81", "Si -1.56 -0.05 -2.16", "Si -3.30 -1.04 0.77", "Si 3.38 -1.09 0.81", "Si 1.53 2.12 0.83", "Si 1.53 -0.03 -2.37"]}, {"method": "HSE06, with r²SCAN's change to the finer mesh in its energy", "charge": 2, "stable_for_fermi_levels_eV": [1.85, 2.2], "net_spin_μB": 1, "structure": "One Si lies on a 4-fold site of C, with 4 Si at 2.13 to 2.17 Å. One Cl lies on a 4-fold site of C, with 4 Si at 2.23 to 2.55 Å. Those two atoms are 3.17 Å apart. Its largest moments, in μB, are 0.33 on Si.", "energy_eV": {"HSE06": -1208.18}, "of_which_Kumagai_Oba_correction_eV": 0.906, "nearest_atoms": ["Si -0.81 -0.47 -1.28", "Cl 0.81 0.47 1.28", "Si 1.02 0.59 -0.98", "Si -2.53 0.59 -0.56", "Si -0.75 -2.49 -0.56", "Si -0.75 -0.43 -3.45", "Si 0.80 2.58 2.00", "Si 2.63 -0.60 2.00", "Si -1.29 -0.74 2.08"], "next_state_found": {"method": "HSE06, with r²SCAN's change to the finer mesh in its energy", "higher_by_eV": {"HSE06": 0.03}, "net_spin_μB": 1, "structure": "One Cl lies on a 4-fold site of C, with 4 Si at 2.26 to 2.52 Å. One Si lies on a 4-fold site of C, with 4 Si at 2.12 to 2.16 Å. Those two atoms are 3.18 Å apart. Its largest moments, in μB, are 0.33 on Si."}}, {"method": "HSE06, with r²SCAN's change to the finer mesh in its energy", "charge": 1, "stable_for_fermi_levels_eV": [2.2, 2.59], "net_spin_μB": 0, "structure": "One Cl lies on a 4-fold site of C, with 4 Si at 2.23 to 2.65 Å. One Si lies on a 4-fold site of C, with 4 Si at 2.13 to 2.17 Å. Those two atoms are 3.17 Å apart. Of the host's other atoms, these have drawn together: Si–Si from 3.08 to 2.51 Å, Si–Si from 3.08 to 2.46 Å and Si–Si from 3.08 to 2.52 Å.", "energy_eV": {"HSE06": -1205.976}, "of_which_Kumagai_Oba_correction_eV": 0.309, "nearest_atoms": ["Cl 0.81 0.46 1.28", "Si -0.81 -0.46 -1.28", "Si 1.02 0.59 -0.96", "Si -2.53 0.60 -0.56", "Si -0.75 -2.49 -0.55", "Si -0.75 -0.43 -3.45", "Si 0.80 2.58 1.99", "Si 2.64 -0.60 1.99", "Si -1.37 -0.79 2.12"], "next_state_found": {"method": "HSE06", "higher_by_eV": {"HSE06": 0.18}, "net_spin_μB": 0, "structure": "One Cl lies on a 4-fold site of C, with 4 Si at 2.26 to 2.56 Å. One Si lies on a 4-fold site of C, with 4 Si at 2.12 to 2.18 Å. Those two atoms are 3.16 Å apart. Of the host's other atoms, these have drawn together: Si–Si from 3.08 to 2.50 Å and Si–Si from 3.08 to 2.48 Å."}}, {"method": "HSE06, with r²SCAN's change to the finer mesh in its energy", "charge": 0, "stable_for_fermi_levels_eV": [2.59, 2.8], "net_spin_μB": 1, "structure": "One Cl lies on a 4-fold site of C, with 4 Si at 2.17 to 2.59 Å. One Si lies on a 4-fold site of C, with 4 Si at 2.14 to 2.17 Å. Those two atoms are 3.19 Å apart. Of the host's other atoms, these have drawn together: Si–Si from 3.08 to 2.47 Å, Si–Si from 3.08 to 2.48 Å and Si–Si from 3.08 to 2.47 Å. Its largest moments, in μB, are 0.33 on Si.", "energy_eV": {"HSE06": -1203.386}, "of_which_Kumagai_Oba_correction_eV": 0, "nearest_atoms": ["Cl 0.81 0.47 1.29", "Si -0.81 -0.47 -1.29", "Si 1.01 0.57 -0.90", "Si -2.54 0.58 -0.56", "Si -0.77 -2.50 -0.57", "Si -0.77 -0.45 -3.46", "Si 0.77 2.54 1.97", "Si -1.29 -0.74 2.06", "Si 2.92 -0.79 2.12"], "next_state_found": {"method": "HSE06, with r²SCAN's change to the finer mesh in its energy", "higher_by_eV": {"HSE06": 0.04}, "net_spin_μB": 1, "structure": "One Si lies on a 4-fold site of C, with 4 Si at 2.11 to 2.17 Å. One Cl lies on a 4-fold site of C, with 4 Si at 2.18 to 2.65 Å. Those two atoms are 3.15 Å apart. Of the host's other atoms, these have drawn together: Si–Si from 3.08 to 2.51 Å, Si–Si from 3.08 to 2.46 Å and Si–Si from 3.08 to 2.51 Å. Its largest moments, in μB, are 0.32 on Si."}}, {"method": "HSE06, with r²SCAN's change to the finer mesh in its energy", "charge": -1, "stable_for_fermi_levels_eV": [2.8, 3.14], "net_spin_μB": 0, "structure": "One Cl lies on a 4-fold site of C, with 4 Si at 2.19 to 2.62 Å. One Si lies on a 4-fold site of C, with 4 Si at 2.13 to 2.16 Å. Those two atoms are 3.14 Å apart. Of the host's other atoms, these have drawn together: Si–Si from 3.08 to 2.47 Å, Si–Si from 3.08 to 2.48 Å, Si–Si from 3.08 to 2.48 Å, Si–Si from 3.08 to 2.48 Å and Si–Si from 3.08 to 2.48 Å, and 1 more pairs.", "energy_eV": {"HSE06": -1200.588}, "of_which_Kumagai_Oba_correction_eV": -0.05, "nearest_atoms": ["Cl 0.00 -0.90 -1.28", "Si 0.00 0.90 1.28", "Si -0.01 1.25 -0.82", "Si 1.77 -0.08 2.00", "Si -1.78 -0.08 1.99", "Si 0.01 2.95 1.99", "Si -1.80 -1.88 -0.51", "Si 0.00 -0.84 -3.88", "Si 2.15 -2.08 -0.36"], "next_state_found": {"method": "HSE06, with r²SCAN's change to the finer mesh in its energy", "higher_by_eV": {"HSE06": 0.19}, "net_spin_μB": 0, "structure": "One Cl lies on a 4-fold site of C, with 4 Si at 2.18 to 2.69 Å. One Si lies on a 4-fold site of C, with 4 Si at 2.11 to 2.17 Å. Those two atoms are 3.09 Å apart. Of the host's other atoms, these have drawn together: Si–Si from 3.08 to 2.46 Å, Si–Si from 3.08 to 2.44 Å, Si–Si from 3.08 to 2.47 Å, Si–Si from 3.08 to 2.48 Å and Si–Si from 3.08 to 2.48 Å."}}, {"method": "HSE06, with r²SCAN's change to the finer mesh in its energy", "charge": -2, "stable_for_fermi_levels_eV": null, "net_spin_μB": 1, "structure": "One Cl lies on a 4-fold site of C, with 4 Si at 2.13 to 2.62 Å. One Si lies on a 4-fold site of C, with 4 Si at 2.14 to 2.16 Å. Those two atoms are 3.14 Å apart. Of the host's other atoms, these have drawn together: Si–Si from 3.08 to 2.48 Å, Si–Si from 3.08 to 2.49 Å, Si–Si from 3.08 to 2.49 Å, Si–Si from 3.08 to 2.49 Å and Si–Si from 3.08 to 2.47 Å, and 1 more pairs. Its largest moments, in μB, are 0.30 on Si.", "energy_eV": {"HSE06": -1197.24}, "of_which_Kumagai_Oba_correction_eV": 0.186}, {"method": "HSE06, with r²SCAN's change to the finer mesh in its energy", "charge": -3, "stable_for_fermi_levels_eV": null, "net_spin_μB": 0, "structure": "One Cl lies on a 4-fold site of C, with 4 Si at 2.10 to 2.64 Å. One Si lies on a 4-fold site of C, with 4 Si at 2.14 to 2.16 Å. Those two atoms are 3.14 Å apart. Of the host's other atoms, these have drawn together: Si–Si from 3.08 to 2.46 Å, Si–Si from 3.08 to 2.48 Å, Si–Si from 3.08 to 2.49 Å, Si–Si from 3.08 to 2.49 Å and Si–Si from 3.08 to 2.50 Å, and 4 more pairs.", "energy_eV": {"HSE06": -1193.769}, "of_which_Kumagai_Oba_correction_eV": 0.684}], "search": {"charges_tried": [-3, -2, -1, 0, 1, 2, 3, 4, 5], "r2SCAN_relaxations_in_the_small_cell": 454, "r2SCAN_relaxations_in_the_main_cell": 54, "HSE06_relaxations": 29}, "host_crystal": {"lattice": "relaxed in r²SCAN", "primitive_cell_Å": ["3.0775 0.0000 0.0000", "-1.5388 2.6652 0.0000", "0.0000 0.0000 10.0765"], "atoms_Å": ["Si 0.0000 0.0000 10.0762", "Si 0.0000 0.0000 5.0380", "Si 0.0000 1.7768 2.5194", "Si 1.5388 0.8884 7.5577", "C 0.0000 0.0000 1.8885", "C 0.0000 0.0000 6.9268", "C 0.0000 1.7768 4.4143", "C 1.5388 0.8884 9.4526"], "static_permittivity_in_r2SCAN_xx_yy_zz": [9.7, 9.7, 10.4], "supercells": {"small": {"atoms": 96, "nearest_image_Å": 10.7}, "main": {"atoms": 160, "nearest_image_Å": 12.3, "matrix": [[0, 4, 0], [2, -1, -1], [-5, -2, 0]], "k_point": [0.188, 0.145, 0.25]}, "large": {"atoms": 320, "nearest_image_Å": 15.9}}}, "notes_on_the_results": {"notes_with_values_in_HSE06_unless_they_name_another_method": ["Cl_C(+1) has another spin within 0.1 eV, so its spin is undecided."]}, "run_times": ["search of many r²SCAN relaxations, four at a time, in the small cell, 13 runs (96 atoms): 534 to 1,176 s each on 16 vCPUs (AMD EPYC, Intel Xeon).", "r²SCAN relaxation, in the main cell, 55 runs: 28 to 138 s each on 8 vCPUs (AMD EPYC, Intel Xeon).", "HSE06 band edges, in the primitive cell (8 atoms): 8 s on 32 vCPUs (AMD EPYC).", "r²SCAN band edges, in the primitive cell, 2 runs (8 atoms): 6 to 10 s each on 32 vCPUs (AMD EPYC).", "HSE06 relaxation, in the main cell, 30 runs: 5 to 12 s each on one H100.", "r²SCAN single point, in the main cell on 2×2×2 k-points, 41 runs: 32 to 111 s each on 16 vCPUs (AMD EPYC, Intel Xeon).", "r²SCAN single point, in the main cell, 17 runs: 21 to 61 s each on 8 vCPUs (AMD EPYC).", "r²SCAN relaxation, in the large cell: 31 s on 32 vCPUs (AMD EPYC).", "r²SCAN relaxation, in the large cell, 5 runs: 5 to 8 s each on one H100."]}